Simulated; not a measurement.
{"material": "Pnma Co₂Si(101) on Cmcm SrSn(010)", "family": "joints between two conductors", "design": {"substrate": "SrSn", "film": "Co2Si", "fit": 1}, "method": "One abrupt interface between two stoichiometric slabs in vacuum, at 0 K, with the film strained to the substrate. Indices are on the axes of each space group's standard setting. Each crystal was relaxed beforehand in r²SCAN+rVV10 in VASP. The learned potential PET-MAD ranked its faces and endings, and with D3 chose the arrangement, and but for magnetic metals and some other magnets set the film's thinning and inner displacements and each slab's far face, which DFT holds as they are. r²SCAN+rVV10 in our DFT code (PAW, 480 eV, dipole correction) relaxed up to 6 Å on each side of the interface, and the same atoms of each slab alone, for up to three pairs of endings. The values are those of the pair with the highest work of separation less the cost of its two cuts, which is the potential's less what the bare slabs gain in DFT.", "check_against_measurements": {"summary": "The works were compared with published values for 30 pairs. The 6 pairs of solid elements, whose values rest on estimated surface energies, were 0.27 J/m² off (root mean square), but the 24 of a metal on a carbide, nitride or boride, mostly measured as liquid drops and then raised by 28% (the median by which the solid metals' calculated surface energies exceed their liquids' measured surface tensions), were 1.3 J/m² too high on average, and their differences hardly beat predicting none (1.15 against 1.26 J/m²). The work functions of 41 faces, nearly all of elements, were 0.31 eV off, and 0.11 eV too low on average. Works between other compounds, and the distance, are unchecked. About a fifth of the library was added after this comparison: most of its magnets, ordered alloys and semimetals, every crystal of over 24 atoms, and those with Pr, Nd or a noble gas.", "properties": {"work of separation": {"bar": "missed, with an error in a change of 1.18 J/m², against a bar of 0.45 and 1.44 for predicting no change", "least_change_taken_as_resolved": "1.45 J/m²"}, "contact potential": {"bar": "missed, with an error in a change of 0.41 eV, against a bar of 0.30 and 0.82 for predicting no change", "least_change_taken_as_resolved": "0.45 eV"}}}, "warnings": ["Co₂Si is taken to have no magnetic order, and so has no spin here, whether or not r²SCAN would give it a moment.", "Nothing tests how far the two crystals would react in time, or whether this interface could be grown. Other faces, endings or oxygen contents can give very different values."], "substrate": {"formula": "SrSn", "space_group": "Cmcm", "lattice_lengths_A": [5.071, 12.067, 4.5], "face": "(010)", "cells_in_the_ending": 1, "outer_planes_before_relaxing": "Sr, Sn at 0.7 Å, Sn at 2.6 Å", "on_the_relaxed_bare_face": "each element's outermost atom lies at a depth of 0.0 Å for Sr and 0.5 Å for Sn", "bare_work_function_eV": 2.07}, "film": {"formula": "Co2Si", "space_group": "Pnma", "lattice_lengths_A": [4.798, 3.659, 6.982], "face": "(101)", "cells_in_the_ending": 1, "outer_planes_before_relaxing": "Co, Co₂Si at 0.5 Å, Co at 0.9 Å, Si at 1.2 Å", "on_the_relaxed_bare_face": "each element's outermost atom lies at a depth of 0.0 Å for Co and 0.1 Å for Si", "note": "The lattice lengths are the unstrained crystal's, and the bare levels the strained film's.", "bare_work_function_eV": 5.03}, "fit": "3 cells of Co₂Si(101) on 4 of SrSn(010), with [1-1-1] along [001], in 91.3 Å² and 140 atoms; the film is strained by +1.1% and −2.9% in the plane and +1.0% along its normal", "values": {"work_of_separation_J_per_m2": 1.77, "shortest_distance_across_A": 2.61, "contact_potential_eV": 2.96}, "standard_errors": {"work_of_separation_J_per_m2": 0.04, "contact_potential_eV": 0.02, "shortest_distance_across_A": 0.06}, "definitions": {"work_of_separation_J_per_m2": "The energy to part the interface into two relaxed slabs, with the film still strained.", "shortest_distance_across_A": "The shortest distance between an atom of the substrate and one of the film.", "contact_potential_eV": "The film's work function less the substrate's, on the bare faces that join.", "standard_errors": "Rough allowances for tied endings, a field in a slab, charge in r²SCAN's bands or a semimetal's gap on the k-mesh. They aren't statistical, and leave out the method's own error."}, "search": ["the learned potential PET-MAD, with D3's dispersion, relaxed 30 placings of 3 pairs of endings, and has a work of separation of 1.87 J/m² for this one", "SrSn ends, before relaxing and in one cell of its face, in Sr, Sn at 0.7 Å, Sn at 2.6 Å", "Co₂Si ends, before relaxing and in one cell of its face, in Co, Co₂Si at 0.5 Å, Co at 0.9 Å, Si at 1.2 Å"], "other_endings": ["in the same DFT with Co₂Si ending in Si, Co at 0.3 Å, Co₂Si at 0.7 Å, Co at 1.2 Å, which ranks 0.01 J/m² behind: contact potential +2.91 eV and work of separation 1.69 J/m², with a bare work function of 4.98 eV for Co₂Si and Co–Sn nearest across (its joined cell's furthest atom, of Sn, moved 1.56 Å; less sure, for a rearranged joined cell and the start of a reaction or of mixing)", "in the same DFT with Co₂Si ending in Co₂Si, Co at 0.5 Å, Si at 0.8 Å, Si at 1.6 Å, which ranks 0.18 J/m² behind: contact potential +2.68 eV and work of separation 1.79 J/m², with a bare work function of 4.76 eV for Co₂Si and Co–Sn nearest across (its joined cell's furthest atom, of Sn, moved 1.67 Å; less sure, for a rearranged joined cell and a slab that may have changed form)", "another pair of endings ties with the first, in this ranking or in the potential's alone, so its values could have come first"], "bonding": "shortest distance across 2.61 Å (Co–Sn, the film's atom first); contacts within 1.17 times their covalent radii and 0.7 Å of both atoms' shortest: Co–Sn 9.9 per nm² at 2.61–2.95 Å, Co–Sr 12.1 per nm² at 2.66–3.42 Å, Si–Sn 1.1 per nm² at 2.91 Å, Si–Sr 5.5 per nm² at 2.94–3.54 Å", "structure": {"cell_A": [[-8.999, 0.0, 0.0], [-4.5, -10.142, 0.0], [0.0, 0.0, 35.84]], "symbols": "Sr Sn Sn Sr Sr Sn Sn Sr Sr Sn Sn Sr Sr Sn Sn Sr Sr Sn Sn Sr Sr Sn Sn Sr Sr Sn Sn Sr Sr Sn Sn Sr Co Si Co Co Co Si Si Co Co Co Si Co Co Si Co Co Co Si Si Co Co Co Si Co Co Si Co Co Co Si Si Co Co Co Si Co Co Si Co Co Co Si Si Co Co Co Si Co Co Si Co Co Co Si Si Co Co Co Si Co Co Si Co Co Co Si Si Co Co Co Si Co Co Si Co Co Co Si Si Co Co Co Si Co Co Si Co Co Co Si Si Co Co Co Si Co Co Si Co Co Co Si Si Co Co Co Si Co", "substrate_atoms": 32, "positions_from_the_learned_potential_A": [[-7.87, -2.53, 7.14], [-10.12, -10.14, 7.65], [-7.87, -5.07, 9.61], [-5.63, -2.53, 10.31], [-7.89, -5.13, 13.06], [-5.69, -2.55, 13.77], [-7.95, -2.62, 15.99], [-5.46, -0.02, 16.05], [-3.37, -2.53, 7.14], [-5.62, -10.14, 7.65], [-3.37, -5.07, 9.61], [-1.13, -2.53, 10.31], [-3.4, -5.07, 12.93], [-10.04, -2.51, 13.67], [-3.35, -2.45, 15.71], [-5.55, -10.13, 16.05], [-7.87, -7.6, 7.14], [-5.62, -5.07, 7.65], [-7.87, -10.14, 9.61], [-5.63, -7.6, 10.31], [-7.85, -10.14, 12.98], [-5.6, -7.61, 13.82], [-8.08, -7.31, 16.29], [-5.65, -5.08, 16.0], [-3.37, -7.6, 7.14], [-10.12, -5.07, 7.65], [-12.37, -10.14, 9.61], [-10.12, -7.6, 10.31], [-12.37, -10.09, 12.97], [-10.15, -7.61, 13.77], [-12.24, -7.68, 16.04], [-10.39, -4.95, 15.94], [-4.14, -0.38, 28.7], [-8.42, -0.48, 28.54], [-4.32, -8.42, 28.39], [-3.7, -2.61, 28.31], [-10.98, -9.47, 28.16], [-5.89, -1.62, 28.02], [-2.87, -0.95, 26.93], [-5.16, -10.07, 26.63], [-4.96, -0.01, 26.42], [-7.31, -0.98, 26.37], [-12.24, -8.9, 26.25], [-4.25, -2.36, 25.82], [-4.96, -8.13, 24.94], [-5.99, -1.57, 24.61], [-10.9, -9.5, 24.5], [-8.73, -0.33, 24.43], [-4.08, -0.41, 24.15], [-6.28, -9.56, 23.81], [-12.5, -8.79, 23.05], [-7.21, -1.02, 22.7], [-5.55, -7.86, 22.42], [-4.89, -2.07, 22.38], [-9.81, -10.0, 22.25], [-0.31, -0.08, 21.86], [-11.55, -9.22, 21.01], [-6.57, -9.43, 20.66], [-3.99, -0.44, 20.46], [-6.33, -1.43, 20.46], [-4.61, -8.22, 20.22], [-8.37, -0.53, 19.84], [-10.12, -9.83, 19.05], [-4.86, -2.09, 18.67], [-12.22, -8.98, 18.35], [-5.58, -9.89, 18.67], [-2.96, -0.9, 18.37], [-7.09, -1.16, 18.05], [-5.64, -3.76, 28.7], [-9.92, -3.86, 28.54], [-1.32, -1.66, 28.39], [-5.2, -5.99, 28.31], [-7.98, -2.71, 28.16], [-7.39, -5.0, 28.02], [-4.37, -4.33, 26.93], [-2.16, -3.31, 26.63], [-6.46, -3.39, 26.42], [-8.81, -4.36, 26.37], [-9.24, -2.14, 26.25], [-5.75, -5.74, 25.82], [-1.96, -1.36, 24.94], [-7.49, -4.95, 24.61], [-7.9, -2.74, 24.5], [-10.23, -3.72, 24.43], [-5.58, -3.79, 24.15], [-3.28, -2.8, 23.81], [-9.5, -2.01, 23.04], [-8.71, -4.41, 22.71], [-2.55, -1.1, 22.41], [-6.41, -5.44, 22.39], [-6.82, -3.23, 22.27], [-1.81, -3.46, 21.88], [-8.55, -2.45, 21.02], [-3.57, -2.66, 20.63], [-5.48, -3.83, 20.54], [-7.83, -4.8, 20.45], [-1.67, -1.56, 20.2], [-9.87, -3.83, 19.79], [-7.01, -3.18, 19.01], [-6.23, -5.52, 18.8], [-9.17, -2.21, 18.38], [-2.55, -3.1, 18.34], [-4.34, -4.32, 18.52], [-8.32, -4.55, 17.86], [-7.14, -7.14, 28.7], [-11.42, -7.24, 28.54], [-2.82, -5.04, 28.39], [-6.7, -9.37, 28.31], [-9.48, -6.09, 28.16], [-8.89, -8.38, 28.02], [-5.87, -7.71, 26.93], [-3.66, -6.69, 26.63], [-7.96, -6.77, 26.42], [-10.31, -7.74, 26.37], [-10.74, -5.52, 26.25], [-7.25, -9.12, 25.82], [-3.46, -4.75, 24.94], [-8.99, -8.33, 24.61], [-9.4, -6.12, 24.5], [-11.73, -7.1, 24.43], [-7.08, -7.17, 24.15], [-4.78, -6.18, 23.81], [-11.0, -5.39, 23.05], [-10.2, -7.79, 22.7], [-4.05, -4.48, 22.44], [-7.9, -8.83, 22.38], [-8.3, -6.62, 22.25], [-3.3, -6.84, 21.91], [-10.03, -5.82, 21.04], [-5.04, -6.05, 20.71], [-6.98, -7.23, 20.48], [-9.33, -8.17, 20.45], [-3.12, -4.88, 20.26], [-11.41, -7.27, 19.88], [-8.57, -6.47, 19.05], [-7.89, -8.8, 18.54], [-10.59, -5.52, 18.59], [-3.88, -6.52, 18.3], [-5.82, -7.7, 18.36], [-10.17, -7.75, 18.0]], "relaxed_positions_A": [[-7.87, -2.53, 7.14], [-10.12, -10.14, 7.65], [-7.87, -5.07, 9.61], [-5.63, -2.53, 10.31], [-7.89, -5.16, 13.09], [-5.73, -2.55, 13.75], [-7.96, -2.59, 16.0], [-5.47, -0.01, 16.05], [-3.37, -2.53, 7.14], [-5.62, -10.14, 7.65], [-3.37, -5.07, 9.61], [-1.13, -2.53, 10.31], [-3.4, -5.09, 13.0], [-10.02, -2.51, 13.65], [-3.34, -2.4, 15.65], [-5.55, -10.1, 16.04], [-7.87, -7.6, 7.14], [-5.62, -5.07, 7.65], [-7.87, -10.14, 9.61], [-5.63, -7.6, 10.31], [-7.85, -10.14, 13.02], [-5.61, -7.62, 13.76], [-8.12, -7.3, 16.3], [-5.65, -5.06, 16.0], [-3.37, -7.6, 7.14], [-10.12, -5.07, 7.65], [-12.37, -10.14, 9.61], [-10.12, -7.6, 10.31], [-12.36, -10.09, 13.0], [-10.13, -7.61, 13.79], [-12.21, -7.63, 16.07], [-10.4, -4.9, 16.0], [-4.12, -0.39, 28.75], [-8.4, -0.48, 28.59], [-4.3, -8.42, 28.43], [-3.68, -2.61, 28.36], [-10.96, -9.47, 28.21], [-5.87, -1.63, 28.07], [-2.85, -0.95, 26.97], [-5.14, -10.07, 26.68], [-4.94, -0.01, 26.47], [-7.29, -0.98, 26.41], [-12.22, -8.91, 26.29], [-4.24, -2.36, 25.87], [-4.94, -8.13, 24.98], [-5.97, -1.58, 24.66], [-10.88, -9.51, 24.54], [-8.72, -0.34, 24.48], [-4.06, -0.41, 24.2], [-6.26, -9.56, 23.86], [-12.49, -8.79, 23.08], [-7.2, -1.02, 22.75], [-5.54, -7.86, 22.44], [-4.88, -2.07, 22.43], [-9.8, -10.0, 22.27], [-0.31, -0.08, 21.88], [-11.55, -9.23, 21.04], [-6.59, -9.42, 20.68], [-3.99, -0.43, 20.48], [-6.33, -1.43, 20.5], [-4.61, -8.22, 20.23], [-8.37, -0.53, 19.84], [-10.13, -9.84, 19.06], [-4.87, -2.07, 18.72], [-12.22, -8.98, 18.37], [-5.6, -9.89, 18.69], [-2.98, -0.91, 18.34], [-7.08, -1.18, 18.04], [-5.62, -3.77, 28.75], [-9.9, -3.87, 28.59], [-1.3, -1.66, 28.43], [-5.18, -5.99, 28.36], [-7.96, -2.71, 28.21], [-7.37, -5.01, 28.07], [-4.35, -4.33, 26.97], [-2.14, -3.31, 26.68], [-6.44, -3.39, 26.47], [-8.79, -4.36, 26.41], [-9.22, -2.14, 26.29], [-5.74, -5.74, 25.87], [-1.94, -1.37, 24.98], [-7.47, -4.96, 24.66], [-7.88, -2.75, 24.54], [-10.22, -3.72, 24.48], [-5.56, -3.79, 24.2], [-3.26, -2.8, 23.86], [-9.48, -2.02, 23.07], [-8.7, -4.41, 22.75], [-2.54, -1.1, 22.43], [-6.39, -5.44, 22.45], [-6.82, -3.22, 22.3], [-1.79, -3.45, 21.9], [-8.55, -2.45, 21.04], [-3.57, -2.66, 20.67], [-5.48, -3.83, 20.57], [-7.82, -4.79, 20.48], [-1.67, -1.55, 20.22], [-9.84, -3.83, 19.79], [-6.97, -3.18, 19.0], [-6.25, -5.52, 18.82], [-9.22, -2.17, 18.38], [-2.55, -3.11, 18.41], [-4.37, -4.32, 18.54], [-8.32, -4.51, 17.89], [-7.12, -7.15, 28.75], [-11.4, -7.25, 28.59], [-2.8, -5.04, 28.43], [-6.68, -9.37, 28.36], [-9.46, -6.09, 28.21], [-8.87, -8.39, 28.07], [-5.85, -7.72, 26.97], [-3.64, -6.69, 26.68], [-7.94, -6.78, 26.47], [-10.29, -7.74, 26.41], [-10.72, -5.52, 26.29], [-7.24, -9.12, 25.87], [-3.44, -4.75, 24.98], [-8.97, -8.34, 24.66], [-9.38, -6.13, 24.54], [-11.72, -7.1, 24.48], [-7.06, -7.17, 24.2], [-4.76, -6.18, 23.86], [-10.97, -5.39, 23.08], [-10.19, -7.79, 22.74], [-4.03, -4.48, 22.47], [-7.89, -8.83, 22.43], [-8.29, -6.62, 22.26], [-3.29, -6.84, 21.94], [-10.03, -5.82, 21.06], [-5.04, -6.05, 20.74], [-6.97, -7.22, 20.5], [-9.33, -8.17, 20.48], [-3.13, -4.88, 20.29], [-11.42, -7.27, 19.9], [-8.56, -6.47, 19.05], [-7.9, -8.8, 18.57], [-10.61, -5.53, 18.61], [-3.9, -6.53, 18.34], [-5.84, -7.7, 18.37], [-10.18, -7.75, 18.03]], "largest_force_eV_per_A": 0.036}, "notes_on_the_results": {"warnings": ["Co₂Si relaxed to a volume 6% under that of the measured structure from which it started."]}, "run_times": ["structure search with the learned potential PET-MAD and D3 (140 atoms): 307 s on 16 vCPUs (AMD EPYC).", "r²SCAN+rVV10 relaxation of a slab in our DFT code, 6 runs (108 to 140 atoms): 136 to 591 s each on 16 vCPUs (AMD EPYC, Intel Xeon).", "r²SCAN+rVV10 single point of a slab in our DFT code, 6 runs (108 to 140 atoms): 138 to 616 s each on 16 vCPUs (AMD EPYC, Intel Xeon).", "r²SCAN+rVV10 relaxation of a slab in our DFT code (32 atoms): 38 s on 16 vCPUs (AMD EPYC).", "r²SCAN+rVV10 single point of a slab in our DFT code (32 atoms): 183 s on 16 vCPUs (Intel Xeon)."]}